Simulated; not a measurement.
{"formula": "K3Co2F7", "space_group": "C2", "property": "phonon spectrum", "method": {"name": "harmonic phonons by finite displacements in r²SCAN+U", "program": "The DFT code for the forces and phonopy 4.13 for the interpolation, with our own scripts for the force constants and sums", "known_error": "In our tests of r²SCAN on magnetic insulators, mostly with a U, the highest optical frequency at Γ, without any longitudinal shift, was typically 1% from the measured one and at worst 35% (17 crystals), and the entropy, which lacks the spins' part, up to 22% too low (4)."}, "notes": ["The force constants are from frozen waves at 8 distinct wavevectors, on a superlattice that is at least 8 Å across.", "Its magnetic state has less symmetry than its space group, as has any distortion that comes with it, which can split modes, and where it makes two kinds of one named point, the softer is listed.", "The LO–TO splitting is from Born charges and ε∞ found by perturbation theory with PBEsol+U, on the crystal as relaxed in PBEsol+U, with a U of 3.32 eV on Co, so the longitudinal modes and the highest frequency are less sure than the rest.", "The optical frequencies at Γ are without the shift of the longitudinal modes.", "On a superlattice under 10 Å across the displacements may be off by 5% or more, since it has few of the long waves on which they rest.", "The sums over the modes are given whether or not the crystal survives to each temperature, and leave out anharmonicity, thermal expansion and the spins' part.", "An instability between the calculated wavevectors could be missed, as could a weak one to a uniform strain.", "The Debye temperature is that of a Debye spectrum with the same mean frequency, and can lie far from the usual one, which rests on the sound waves.", "The dispersion's lines are in the reciprocal axes of the conventional cell, and run from Γ up to the wave that doubles the primitive cell. A point with * is interpolated, which is least sure for the lowest branches, and can make a real mode imaginary. At ζ = 0 the longitudinal modes have their shift for that direction. On a superlattice under 10 Å across, a low mode with * can be off by half or more, as one was in our test of HfVGe. The moments make some equivalent directions unlike. Each line is only one of those, and its indices don't say which.", "Wavevectors q are in the reciprocal axes of the conventional cell.", "The remaining notes are on the crystal's structure and ground state.", "In our tests on five chlorides and bromides, the gap in r²SCAN with a U was up to 1.5 eV too narrow. We have tested no fluoride, whose gap may be several eV too narrow.", "r²SCAN+U can choose the wrong magnetic order, or give one to a crystal that really has none.", "With a U, an order of the d orbitals can distort a crystal far more than it really does."], "caution": "Some of these results are doubtful; see the notes after them.", "values": {"has_imaginary_modes": false, "highest_frequency_cm-1": 530, "optical_frequencies_at_gamma_cm-1": [66, 66, 101, 101, 122, 122, 124, 124, 145, 146, 147, 148, 155, 156, 162, 169, 169, 183, 187, 190, 209, 211, 223, 223, 251, 288, 378, 419, 442, 443, 448, 448, 456], "highest_longitudinal_frequency_at_gamma_cm-1": 512, "frequencies_at_zone_boundary_cm-1": {"q = (1, 0, 0)": [30, 30, 52, 52, 74, 100, 107, 107, 119, 119, 126, 126, 147, 147, 154, 155, 155, 169, 169, 175, 187, 190, 205, 211, 211, 223, 223, 280, 289, 398, 440, 442, 448, 448, 448, 494], "q = (1/2, 1/2, 1/2)": [67, 74, 80, 82, 101, 106, 116, 120, 120, 126, 127, 136, 137, 142, 147, 163, 169, 174, 205, 210, 212, 231, 233, 244, 253, 279, 280, 294, 295, 316, 332, 332, 355, 399, 515, 530], "q = (1, 0, 1/2)": [78, 93, 98, 100, 100, 107, 109, 112, 118, 130, 130, 133, 155, 157, 161, 171, 172, 177, 178, 180, 188, 199, 203, 220, 224, 249, 250, 302, 317, 328, 362, 399, 443, 444, 476, 497], "q = (1/2, 1/2, 0)": [78, 94, 97, 98, 101, 107, 108, 112, 118, 129, 131, 133, 155, 156, 160, 168, 174, 177, 178, 183, 188, 197, 202, 221, 225, 248, 251, 304, 315, 329, 361, 399, 443, 444, 476, 497], "q = (0, 0, 1/2)": [79, 96, 97, 98, 101, 105, 107, 113, 119, 129, 130, 133, 156, 156, 159, 171, 172, 177, 178, 184, 190, 195, 203, 221, 224, 248, 250, 306, 314, 330, 360, 400, 443, 444, 476, 497]}, "dispersion_cm-1": {"(ζ, 0, 0)": {"ζ = 0": [0, 0, 0, 66, 66, 101, 101, 122, 122, 124, 125, 145, 146, 147, 153, 155, 155, 169, 169, 182, 183, 187, 190, 211, 211, 223, 223, 275, 288, 419, 425, 442, 443, 448, 448, 495], "ζ = 1/2*": [19, 19, 43, 60, 60, 104, 104, 120, 120, 125, 125, 126, 147, 147, 155, 155, 158, 169, 169, 173, 187, 190, 199, 211, 211, 223, 223, 277, 288, 405, 437, 442, 444, 448, 448, 494], "ζ = 1": [30, 30, 52, 52, 74, 100, 107, 107, 119, 119, 126, 126, 147, 147, 154, 155, 155, 169, 169, 175, 187, 190, 205, 211, 211, 223, 223, 280, 289, 398, 440, 442, 448, 448, 448, 494]}, "(0, ζ, 0)": {"ζ = 0": [0, 0, 0, 66, 66, 101, 102, 122, 122, 124, 145, 146, 147, 148, 154, 155, 156, 162, 169, 170, 184, 187, 190, 209, 214, 223, 251, 273, 288, 378, 419, 442, 445, 448, 456, 511], "ζ = 1/2*": [79, 94, 97, 97, 100, 107, 112, 112, 116, 130, 131, 133, 153, 156, 162, 167, 174, 177, 178, 184, 187, 198, 202, 218, 227, 247, 251, 302, 321, 325, 362, 399, 443, 444, 476, 497], "ζ = 1": [30, 30, 52, 52, 74, 100, 107, 107, 119, 119, 126, 126, 147, 147, 154, 155, 155, 169, 169, 175, 187, 190, 205, 211, 211, 223, 223, 280, 289, 398, 440, 442, 448, 448, 448, 494]}, "(0, 0, ζ)": {"ζ = 0": [0, 0, 0, 66, 66, 101, 102, 122, 122, 125, 145, 146, 147, 148, 154, 155, 155, 163, 169, 170, 183, 187, 190, 211, 213, 223, 247, 275, 288, 379, 419, 443, 444, 448, 456, 512], "ζ = 1/4*": [56, 58, 81, 93, 102, 103, 109, 118, 119, 120, 129, 137, 151, 153, 158, 159, 163, 172, 177, 181, 188, 196, 202, 211, 216, 236, 262, 270, 291, 350, 387, 407, 444, 445, 497, 501], "ζ = 1/2": [79, 96, 97, 98, 101, 105, 107, 113, 119, 129, 130, 133, 156, 156, 159, 171, 172, 177, 178, 184, 190, 195, 203, 221, 224, 248, 250, 306, 314, 330, 360, 400, 443, 444, 476, 497]}}, "density_of_states": {"bin_width_cm-1": 40, "percent_of_modes": [0, 4, 17, 22, 13, 13, 6, 4, 4, 4, 5, 1, 4, 1]}, "mean_frequency_cm-1": 214, "mean_frequency_by_element_cm-1": {"K": 129, "Co": 232, "F": 245}, "debye_temperature_of_the_mean_frequency_K": 410, "widest_gap_cm-1": 0, "zero_point_energy_meV_per_atom": 39.8, "vibrational_free_energy_meV_per_atom": {"50 K": 39, "100 K": 37, "200 K": 21, "298 K": -4, "600 K": -124, "1000 K": -341}, "vibrational_entropy_J_per_K_mol_atoms": {"50 K": 2.3, "100 K": 8.8, "200 K": 20.6, "298 K": 29.1, "600 K": 45.6, "1000 K": 58.1}, "isochoric_heat_capacity_J_per_K_mol_atoms": {"50 K": 5.6, "100 K": 13.4, "200 K": 20.1, "298 K": 22.4, "600 K": 24.3, "1000 K": 24.7}, "isochoric_specific_heat_at_298_K_J_per_g_K": 0.731, "mean_on_site_force_constant_N_per_m": {"K": 42, "Co": 225, "F": 86}, "rms_displacement_along_one_axis_at_298_K_Å": {"K": 0.122, "Co": 0.079, "F": 0.127}, "rms_displacement_along_one_axis_at_0_K_Å": {"K": 0.06, "Co": 0.04, "F": 0.07}, "rms_displacement_by_axis_at_298_K_Å": {"K": {"a": 0.11, "b": 0.128, "c": 0.128}, "Co": {"a": 0.083, "b": 0.077, "c": 0.077}, "F": {"a": 0.122, "b": 0.129, "c": 0.129}}}, "structure": {"cell": {"a": 21.519, "b": 4.065, "c": 4.065, "beta": 100.87}, "sites": [["K", "2a", 0, 0, 0], ["K", "4c", 0.1844, 0.0068, 0.1819], ["Co", "4c", 0.0967, 0.5039, 0.5972], ["F", "2b", 0, 0.5075, 0.5], ["F", "4c", 0.0951, 0.0037, 0.5958], ["F", "4c", 0.0951, 0.5034, 0.096], ["F", "4c", 0.1923, 0.5004, 0.6957]], "relaxed_in": "r²SCAN+U (U = 2.3 eV on Co)", "starting_structure": "a calculated one from the Materials Project"}, "ground_state": {"method": "r²SCAN+U", "program": "dft", "energy_above_hull_meV_per_atom": 0, "magnetic_order": "antiferromagnetic"}, "notes_on_the_results": {"notes": ["The zone's boundary is listed only where a wave doubles the cell. The softest mode there has 36% of its kinetic energy on F, 35% on Co and 29% on K.", "The spectrum has no gap wider than 6 cm⁻¹.", "The forces are those of its calculated antiferromagnetic order at 0 K.", "Its d or f orbitals are ordered, and how its modes split depends on which of their states the search found.", "The remaining notes are on the crystal's structure and ground state.", "The crystal's structure is within 0.1 Å of space group I4/mmm.", "The crystal's relaxation began in space group I4/mmm with 12 atoms in the primitive cell, and didn't keep that symmetry."]}, "run_times": {"this_property": ["r²SCAN+U single point, 325 runs (spin-polarised): from 13 s (24 atoms, 32 k-points) to 92 s (48 atoms, 16 k-points) on 16 vCPUs (AMD EPYC), summing to 3.1 h.", "PBEsol+U single point, 2 runs (24 atoms, 32 k-points, spin-polarised): 19 s each on 16 vCPUs (AMD EPYC).", "PBEsol+U single point, 2 runs (24 atoms, 20 k-points, spin-polarised, light settings): 16 to 21 s each on 4 vCPUs (AMD EPYC).", "PBEsol+U search for the lowest filling of the orbitals, 2 runs (24 atoms, spin-polarised, light settings): 26 s (15 k-points) and 2.6 min (9 k-points) on 4 vCPUs (AMD EPYC).", "PBEsol+U relaxation, 2 runs (24 atoms, spin-polarised): 32 s (32 k-points, 6 steps) and 33 s (160 k-points, 2 steps) on 16 vCPUs (AMD EPYC).", "PBEsol+U single point with band energies, 2 runs (24 atoms, 160 k-points, spin-polarised): 26 s (bands at 13 k-points) and 46 s (bands at 74 k-points) on 16 vCPUs (AMD EPYC).", "PBEsol+U DFPT permittivity and Born charges with their ground state (24 atoms, 36 k-points, spin-polarised): 4.0 min on 16 vCPUs (AMD EPYC).", "phonopy, phonon spectrum and thermal properties from given force constants (12 atoms): 6 s on 4 vCPUs (AMD EPYC).", "phonopy, phonon density of states from given force constants (12 atoms): 3 s on 4 vCPUs (AMD EPYC).", "phonopy, phonon dispersion from given force constants (12 atoms): 1 s on 4 vCPUs (AMD EPYC).", "Together these used 52 vCPU-hours."]}}